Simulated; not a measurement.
{"step": "Si• + HCl → Si–Cl + H", "site": "a dangling bond on Si, backed by three Si", "place": "0.7 Å into the Si from interface 2, the lower (001) face of Si under HfO₂", "stack": "HfO₂ on Si(001)", "series": ["a molecule that passivates one dangling bond and frees an H atom (at H124, a dangling bond on Si, backed by three Si) in a stack of HfO₂ on Si(001), by the molecule", "the step X• + HCl → X–Cl + H (X is the site's own atom), at the dangling bonds in a stack of HfO₂ on Si(001)"], "model": "The clean cell has 237 atoms and is 10.9 × 10.9 Å in the plane. It repeats 17 Å of Si and 14 Å of amorphous HfO₂, with no vacuum. The cell is a periodic stack of 17 Å of Si(001), at its own r²SCAN lattice in the plane, and 14 Å of amorphous HfO₂, of about 10.0 g/cm³. The channel's two faces have 24 Si–O and 4 Si–H bonds, and 2 Si–Si between their own atoms. The film has just enough oxygen to close every shell. The learned potentials NEP89 and PET-MAD melted the film and cooled it over about 160 ps, with restraints that kept the faces' chosen bonds, the layers and a small dipole, and kept it from crystallising. It was chosen from several such quenches for a clean gap and a weak field in the channel, in r²SCAN. r²SCAN made and undid 24 defects in it, to let it settle, and relaxed its atoms and its period. A real interface has many local structures, and this is only one model.", "method": "Plane-wave PAW DFT in our DFT code, with waves that fade out about a cutoff of 510 eV and end at 561, the one k-point (¼, ¼, ¼) and 0.01 eV of Gaussian smearing. A model of springs sketched routes for this step, with its possible partners and the sides from which they meet. A learned potential followed those, and proposed 3 routes. The meta-GGA r²SCAN took a single point at each one's top, and relaxed the ends of each, with all atoms free in a fixed lattice. It ran a climbing-image nudged elastic band of five inner images on 1 of them. The screened hybrid HSE06 then relaxed that route's ends and band again. The values in the double range-separated hybrid HISS and the long-range corrected hybrid LC-ωPBE are single points on HSE06's structures. The values in r²SCAN+rVV10 and the GGA RPBE are single points on r²SCAN's structures. The periodic images of each stage's fitted dipole are removed by this study's own model of layered dielectrics. Every functional's start, top and end were solved with a search for lower electronic states. This is one step at one site of one model, and another mechanism can be lower. The energies have no vibrations, tunnelling or temperature.", "known_errors": "Against 10 measured activation energies of H₂'s reaction with dangling bonds and of the H's loss, with zero-point terms, HSE06 was 0.35 eV off on average (16% of their size). That missed our marks, but beat predicting no change between like cases. The others' mean misses were: HISS 0.36 eV (17%), r²SCAN 0.39 eV (18%). At the Si and Ge of a channel, its barriers counted from H₂ in the gas were on average 0.33 eV too low (21%), and its energies to free an H atom 0.48 eV too high (18%). Some of the measured barriers count from H₂ dissolved in the oxide, which could move that first error by 0.1 eV (6%) either way. Those are all in Si, SiGe, SiC or SiO₂, and no other material's, passivant's or step's energy was checked. In 162 cases drawn at random, a wider search from another seed found a top over 0.1 eV lower in r²SCAN for 11, by up to 1.05 eV (65% of its barrier). In 124 cases, VASP's r²SCAN barrier on the same structures differed by 0.01 eV on average (0.9%). A site alone was relaxed once from the clean stack's structure, with no search for lower forms. ", "notes": ["In HSE06 the step between the relaxed ends differs from its name, as Si6–Si7 also breaks.", "In HSE06 and r²SCAN the H that is given off ends bonded to Si6 and Hf169, and not as a free atom.", "In HSE06 the program warned that an end may lie above its minimum, which would make the barrier from it too low.", "In r²SCAN another route's end, with the products placed otherwise, lies 0.27 eV under this one's, so the barrier from there is that much higher.", "The two paths differ in whether Si6–Si7 changes, so some of the functionals' spread may come from that."], "conventions": "The reaction energy is the end's less the start's. Each is this route's own local minimum, with the reactants or the products side by side, and their lowest form can lie well under it. Atoms keep their numbers in the clean stack, but for added ones and the site's own H, which follow those, and z runs across the layers. Each near atom is given in one periodic image, so a bond may cross the cell's edge. An IAO charge is an atom's charge in our DFT code's intrinsic atomic orbitals.", "bonds_in_HSE06": {"broken": ["Si6–Si7", "Hf174–Cl238", "Cl238–H239"], "formed": ["Si6–Cl238", "Si6–H239", "Hf169–H239"]}, "barrier_eV": {"HSE06": 0.14, "HISS": 0.19, "LC-ωPBE": 0.22, "r²SCAN": 0.04, "r²SCAN+rVV10": 0.04, "RPBE": 0.0}, "reverse_barrier_eV": {"HSE06": 1.14, "HISS": 1.25, "LC-ωPBE": 1.29, "r²SCAN": 1.09, "r²SCAN+rVV10": 1.08, "RPBE": 1.12}, "reaction_energy_eV": {"HSE06": -1.0, "HISS": -1.06, "LC-ωPBE": -1.06, "r²SCAN": -1.05, "r²SCAN+rVV10": -1.04, "RPBE": -1.12}, "eV over the neutral dangling bond alone and HCl in the gas": {"start": {"HSE06": 0.5, "HISS": 0.45, "LC-ωPBE": 0.48, "r²SCAN": 0.21, "r²SCAN+rVV10": -0.13, "RPBE": 1.07}, "top": {"HSE06": 0.64, "HISS": 0.64, "LC-ωPBE": 0.7, "r²SCAN": 0.25, "r²SCAN+rVV10": -0.09, "RPBE": 1.07}, "end": {"HSE06": -0.5, "HISS": -0.61, "LC-ωPBE": -0.59, "r²SCAN": -0.84, "r²SCAN+rVV10": -1.16, "RPBE": -0.05}}, "eV over the neutral passivated site alone and a free H atom": {"start": {"HSE06": 0.09, "HISS": 0.2, "LC-ωPBE": 0.33, "r²SCAN": -0.15, "r²SCAN+rVV10": -0.25, "RPBE": 0.04}, "top": {"HSE06": 0.22, "HISS": 0.39, "LC-ωPBE": 0.55, "r²SCAN": -0.11, "r²SCAN+rVV10": -0.21, "RPBE": 0.04}, "end": {"HSE06": -0.92, "HISS": -0.86, "LC-ωPBE": -0.74, "r²SCAN": -1.2, "r²SCAN+rVV10": -1.28, "RPBE": -1.08}}, "reaction_energy_between_the_separated_parts_eV": {"HSE06": 0.42, "HISS": 0.25, "LC-ωPBE": 0.15, "r²SCAN": 0.36, "r²SCAN+rVV10": 0.12, "RPBE": 1.03}, "agreement_of_the_functionals": {"spread_of_the_barrier": "0.22 eV, or 157% of HSE06's barrier", "all_give_the_reaction_energy_one_sign": true}, "paths": {"HSE06": {"distance_along_it_angstrom": [0.0, 0.68, 1.34, 2.31, 2.7, 3.67, 4.56], "uncorrected_energy_eV": [0.0, 0.01, 0.14, -0.44, -0.46, -0.89, -1.0], "lengths_angstrom": {"Si6–Si7": [2.38, 2.38, 2.42, 2.39, 2.4, 2.72, 2.91], "Si6–Cl238": [3.27, 3.23, 3.06, 3.01, 2.93, 2.16, 2.12], "Si6–H239": [2.02, 1.96, 1.61, 1.52, 1.53, 1.57, 1.56], "Hf169–H239": [3.32, 3.34, 3.02, 2.4, 2.32, 2.25, 2.33], "Hf174–Cl238": [2.9, 2.88, 2.79, 2.59, 2.63, 3.37, 3.85], "Cl238–H239": [1.35, 1.37, 1.77, 2.57, 2.63, 2.63, 2.65]}}, "r²SCAN": {"distance_along_it_angstrom": [0.0, 0.3, 0.94, 1.61, 2.29, 2.89, 3.55], "uncorrected_energy_eV": [0.0, 0.04, -0.44, -0.68, -0.79, -1.0, -1.04], "lengths_angstrom": {"Si6–Cl238": [3.24, 3.14, 3.23, 3.01, 2.41, 2.16, 2.14], "Si6–H239": [1.97, 1.74, 1.51, 1.54, 1.59, 1.6, 1.62], "Hf169–H239": [3.26, 3.11, 2.71, 2.28, 2.11, 2.14, 2.13], "Hf174–Cl238": [2.89, 2.82, 2.6, 2.64, 2.97, 3.42, 3.57], "Cl238–H239": [1.37, 1.56, 2.22, 2.61, 2.6, 2.64, 2.65]}}}, "hydrogen's_vibrations_in_r²SCAN": {"moving_atoms_with_all_others_held": ["H239"], "harmonic_modes_per_cm": {"start": [485, 551, 1652], "top": ["811i", 610, 862], "end": [644, 938, 1548]}, "zero_point_energy_to_add_eV": {"barrier": {"H": -0.075, "D": -0.053}, "reverse_barrier": {"H": -0.103, "D": -0.073}, "reaction_energy": {"H": 0.027, "D": 0.019}}}, "rates": {"about": "Estimates as (kT/h) exp(−barrier/kT), with any zero-point term above, and with no entropy or tunnelling. They are for atoms that already lie as at that end, so the supply of a reactant isn't in them. A barrier under 0.15 eV has none, nor has a path with no top between its ends, or an end that is held or that lies over a dip. The isotope ratio is from the harmonic partition functions of the modes above. An error of 0.1 eV is a factor of 18 at 125 °C, and of 6 at 400 °C.", "reverse at 125 °C": {"log10_per_second": {"HSE06": -0.2, "HISS": -1.6, "LC-ωPBE": -2.1, "r²SCAN": 0.4, "r²SCAN+rVV10": 0.6, "RPBE": 0.0}, "spread_in_decades": 2.7, "rate_over_that_with_D_for_every_moving_H": 2.4}, "reverse at 400 °C": {"log10_per_second": {"HSE06": 5.4, "HISS": 4.6, "LC-ωPBE": 4.3, "r²SCAN": 5.8, "r²SCAN+rVV10": 5.8, "RPBE": 5.5}, "spread_in_decades": 1.5, "rate_over_that_with_D_for_every_moving_H": 1.8}}, "electrons_in_HSE06": {"gap of Si, eV": 1.13, "start": {"iao_charges": {"Cl238": -0.12, "H239": 0.14, "Si6": -0.11}, "hirshfeld_spins": {"Si6": 0.38, "Cl238": 0.13, "H239": 0.07}, "localised orbitals over the valence edge of Si": [{"eV": -0.66, "spin": "up", "filling": 1.0, "largest_shares": {"Si6": 0.16, "H239": 0.09, "Cl238": 0.05, "Si21": 0.04}}, {"eV": 0.6, "spin": "down", "filling": 0.0, "largest_shares": {"Si6": 0.27, "H239": 0.15, "Cl238": 0.09, "Si13": 0.05}}]}, "top": {"iao_charges": {"Cl238": -0.24, "H239": -0.01, "Si6": 0.05}, "hirshfeld_spins": {"Cl238": 0.34, "Si6": 0.16, "H239": 0.09}, "localised orbitals over the valence edge of Si": [{"eV": -0.08, "spin": "down", "filling": 0.0, "largest_shares": {"Cl238": 0.28, "H239": 0.15, "Si6": 0.12, "Si7": 0.05}}]}, "end": {"iao_charges": {"Cl238": -0.3, "H239": -0.18, "Si6": 0.34}, "hirshfeld_spins": {"Si7": 0.3, "Si6": 0.14, "Si14": 0.08, "Si10": 0.05}, "localised orbitals over the valence edge of Si": [{"eV": 0.75, "spin": "down", "filling": 0.0, "largest_shares": {"Si7": 0.23, "Si6": 0.12, "H239": 0.08, "Si14": 0.08}}]}}, "ends_in_HSE06": {"start": [{"atom": "Cl238", "bonds_angstrom": {"H239": 1.349, "Hf174": 2.901}, "bond_angles_degrees": [103.7]}, {"atom": "H239", "bonds_angstrom": {"Cl238": 1.349}}, {"atom": "Si6", "bonds_angstrom": {"Si13": 2.312, "Si14": 2.333, "Si7": 2.384}, "bond_angles_degrees": [109.7, 114.6, 115.4]}], "end": [{"atom": "Cl238", "bonds_angstrom": {"Si6": 2.118}}, {"atom": "H239", "bonds_angstrom": {"Si6": 1.561, "Hf169": 2.334}, "bond_angles_degrees": [134.2]}, {"atom": "Si6", "bonds_angstrom": {"H239": 1.561, "Cl238": 2.118, "Si13": 2.325, "Si14": 2.388}, "bond_angles_degrees": [90.9, 93.2, 101.2, 111.1, 112.0, 143.0]}]}, "near_atoms_in_HSE06_angstrom": {"start": {"H239": [0.6, -0.03, -0.11], "Si6": [-0.54, 0.3, 1.53], "Cl238": [1.77, -0.36, -0.69], "Hf169": [-1.9, -1.36, -1.84], "O137": [0.29, 1.84, -2.37], "Si14": [1.4, 1.12, 2.54], "O125": [-2.15, 2.43, -0.27], "Si7": [-2.13, 2.06, 1.3], "Si13": [-1.38, -1.65, 2.43], "O225": [-0.43, -0.81, -3.1], "O152": [-0.56, -2.94, -1.93], "O123": [-3.06, -2.47, -0.41], "O121": [2.31, 2.76, -0.18], "O158": [-2.76, 0.45, -2.25], "Hf147": [-1.68, 2.39, -2.2], "Hf174": [2.59, 2.08, -2.04], "Si3": [2.95, 2.26, 1.2], "O119": [2.72, -3.23, -0.59], "O187": [2.26, 0.86, -3.74], "O155": [4.0, 0.47, -2.08], "O118": [4.16, 1.2, 0.86], "O167": [2.33, -2.03, -3.27], "Si24": [0.13, 2.55, 3.89], "Si21": [-2.7, -0.28, 3.84], "Si1": [3.16, -3.42, 0.94], "O120": [-4.77, -0.01, -0.32]}, "top, those over 0.1 Å from the start": {"H239": [0.0, 0.0, 0.0], "Si6": [-0.42, 0.31, 1.53], "Cl238": [1.6, -0.3, -0.7], "Si13": [-1.25, -1.59, 2.55], "O225": [-0.5, -0.8, -3.18], "O123": [-2.81, -2.21, -0.23], "O158": [-2.83, 0.45, -2.33], "Hf174": [2.47, 2.0, -2.02]}, "end, those over 0.1 Å from the start": {"H239": [-1.21, 0.1, -0.07], "Si6": [-0.25, -0.05, 1.16], "Cl238": [1.25, -0.89, -0.08], "O155": [3.91, 0.5, -2.02]}}, "run_times": ["r²SCAN relaxation in our DFT code (237 atoms): 120 s on 16 vCPUs (AMD EPYC).", "r²SCAN single point with a search for lower states in our DFT code, 6 runs (236 to 238 atoms): 243 to 977 s each on 16 vCPUs (AMD EPYC, Intel Xeon).", "sketches of the reaction's routes from a model of springs, 2 runs: 3 s each on 2 vCPUs (Intel Xeon).", "searches for saddles and their ends with a learned potential, and not DFT, 2 runs (238 atoms): 70 to 92 s each on one shared H100.", "r²SCAN single point in our DFT code, 11 runs (238 atoms): 158 to 365 s each on 16 vCPUs (AMD EPYC, AMD EPYC 9755, Intel Xeon, Intel Xeon 6975P-C, Intel Xeon Platinum 8259CL).", "r²SCAN relaxation of a reaction's end in our DFT code, 28 runs (236 to 238 atoms): 155 to 3,550 s each on 16 vCPUs (AMD EPYC, AMD EPYC 9755, AMD EPYC 9R45, Intel Xeon).", "r²SCAN elastic band in our DFT code, 2 runs (238 atoms): 2,211 to 3,308 s each on 32 vCPUs (AMD EPYC, AMD EPYC 9755).", "HSE06 relaxation in our DFT code (237 atoms): 712 s on 16 vCPUs (AMD EPYC).", "HSE06 single point with a search for lower states in our DFT code, 4 runs (237 to 238 atoms): 1,194 to 2,660 s each on 32 vCPUs (AMD EPYC, Intel Xeon).", "HSE06 relaxation of a reaction's end in our DFT code, 2 runs (238 atoms): 35 to 50 s each on one H100.", "HSE06 elastic band in our DFT code (238 atoms): 551 s on one H100.", "HSE06 relaxation of a reaction's end in our DFT code (236 atoms): 35 s on one H200.", "HSE06 single point with a search for lower states in our DFT code (236 atoms): 47 s on one H200.", "HSE06 relaxation of a reaction's end in our DFT code (237 atoms): 1,036 s on 16 vCPUs (Intel Xeon 6975P-C).", "HSE06 single point with a search for lower states in our DFT code (237 atoms): 62 s on one H100.", "HISS single point with a search for lower states in our DFT code, 5 runs (237 to 238 atoms): 1,365 to 4,243 s each on 32 vCPUs (AMD EPYC, Intel Xeon).", "HISS single point with a search for lower states in our DFT code (236 atoms): 69 s on one H200.", "RPBE single point with a search for lower states in our DFT code, 6 runs (236 to 238 atoms): 175 to 937 s each on 16 vCPUs (AMD EPYC, Intel Xeon).", "r²SCAN+rVV10 single point with a search for lower states in our DFT code, 6 runs (236 to 238 atoms): 236 to 739 s each on 16 vCPUs (AMD EPYC, Intel Xeon, Intel Xeon 6975P-C).", "LC-ωPBE single point with a search for lower states in our DFT code, 3 runs (238 atoms): 4,017 to 5,123 s each on 32 vCPUs (AMD EPYC).", "LC-ωPBE single point with a search for lower states in our DFT code, 2 runs (236 to 237 atoms): 130 to 148 s each on one H200.", "LC-ωPBE single point with a search for lower states in our DFT code (237 atoms): 129 s on one H100.", "r²SCAN displacements of hydrogen in our DFT code, 3 runs (238 atoms): 488 to 580 s each on 16 vCPUs (AMD EPYC, Intel Xeon).", "search of the reaction's routes with the learned potential PET-MAD (238 atoms): 924 s on 16 vCPUs (AMD EPYC).", "r²SCAN elastic band in our DFT code, 2 runs (238 atoms): 181 to 324 s each on one H100."]}